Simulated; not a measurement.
{"title": "The residual resistivity of RhAl (CsCl type) with O between the sites, 2.8 for each 100 of all its sites", "composition, at.%": {"Rh": 48.6, "Al": 48.6, "O": 2.8}, "the perfect crystal": "RhAl (CsCl type), Pm-3m (221)", "series": ["The residual resistivity of RhAl (CsCl type) with O between the sites", "The residual resistivity of RhAl (CsCl type) with defects, about 3 for each 100 of all the crystal's sites", "The residual resistivity of conductors with O between the sites, about 3 for each 100 of all the crystal's sites"], "method": "The Kubo–Greenwood formula, summed by our own script on the levels and velocities of plane-wave PAW DFT in VASP 6.6.1, in r²SCAN, PBEsol and LDA, all on structures that PBEsol relaxed at 520 eV on 2×2×2 k-points. Each method has one self-consistent run on each cell, on 8 other inequivalent k-points, at 400 eV, with a Gaussian smearing of 0.1 eV and the PBE PAW datasets O, Al and Rh. The runs have no spin, and no moments were tried. A periodic cell conducts perfectly by itself, so each one's conductivity, as a mean over directions, was summed with an added scattering rate η of 0.1 to 0.5 eV (a Lorentzian's half width), and fitted to 1/(ρ + aη) + cη. The result is the cells' mean ρ, and the extrapolation is our own. The atoms are at rest, so it leaves out phonons, as well as grain boundaries, surfaces, spin–orbit coupling and localisation beyond the cell.", "structures found by": "Three supercells of different shapes each had 106 Rh and 106 Al sites. In each, 6 O atoms were put at random, but at least 2.45 Å apart, on images of one place. That place is the lowest that the learned potential PET-MAD found for a lone one, by relaxing it from 4 holes and points between neighbours. Each cell was shaken and relaxed on PET-MAD, and PBEsol then relaxed its atoms and its cell. The disorder is frozen in, and wasn't annealed. We didn't calculate whether the crystal would hold so much, or would hold it in this form, so a real film may instead have other defects, clusters or a second phase.", "our tests": "We compared about 680 of our results with about 3 defects for each 100 sites, in PBEsol, with the dilute limit by another method and program, which they needn't match exactly. In hosts with ample carriers, about 530 defects with no spin gave a median of 0.99 times that limit, with four fifths between 0.78 and 1.22 times, and all between 0.3 and 2.5. Another 70 weak scatterers, whose limit is under 5 µΩ·cm, gave 0.8 to 2.3 times, and 34 that were run with spin 0.2 to 1.9. In semimetals and other hosts with few carriers, 46 gave 0.1 to 3.3 times. That leaves out the cases that we call unresolved and ten whose guests lay in another place, and no larger amount was compared. The functionals share these errors, so their spread is no bound on them.", "lab check": "This method narrowly passed its lab check on crystals. r²SCAN (or PBEsol, for three with moments) was off by a factor of 1.32 on average, where our limit for passing is 1.35, against the measured residual resistivities of 21 crystals with 2 to 26% of vacancies or solutes. It gave 0.6 to 1.3 times the measured value, but 3.5 times for one nitride whose perfect crystal is unstable. It put in the right order all ten pairs that differ only in amount, and whose measured values differ by over 20%. None had interstitials or exchanged atoms, and none was of NiAl, TiN, Ru, Mo, Rh or Ir.", "results": {"r²SCAN": {"the residual resistivity, in µΩ·cm": 75.1, "the same from each cell alone, µΩ·cm": [82.9, 74.8, 67.6], "the same from η of 0.2 to 0.6 eV, µΩ·cm": 87.7, "the same for the perfect crystal, which should give zero, µΩ·cm": 0.7, "states at the Fermi level, per eV and atom": 0.23, "the perfect crystal's states there": 0.23}, "PBEsol": {"the residual resistivity, in µΩ·cm": 72.5, "the same from each cell alone, µΩ·cm": [78.8, 74.7, 64.1], "the same from η of 0.2 to 0.6 eV, µΩ·cm": 85.2, "the same for the perfect crystal, which should give zero, µΩ·cm": 0.7, "states at the Fermi level, per eV and atom": 0.24, "the perfect crystal's states there": 0.25}, "LDA": {"the residual resistivity, in µΩ·cm": 72.1, "the same from each cell alone, µΩ·cm": [77.7, 75.0, 63.7], "the same from η of 0.2 to 0.6 eV, µΩ·cm": 84.6, "the same for the perfect crystal, which should give zero, µΩ·cm": 0.7, "states at the Fermi level, per eV and atom": 0.24, "the perfect crystal's states there": 0.25}}, "the methods' range, as % of their mean": 4, "the resistivity over the number of defects for each 100 of all the sites, µΩ·cm": {"r²SCAN": 27, "PBEsol": 26, "LDA": 25}, "the relaxed cells, in PBEsol": {"density, g/cm³": 8.06, "the perfect crystal's density, g/cm³": 8.22, "swelling over the perfect crystal with as many sites, % by volume (unsure by 0.5 points or more)": 2.7, "a guest's mean number of host atoms within 1.25 times its distance from the second nearest": {"Al": 2.0, "Rh": 1.8}, "the largest principal strain of any cell against the perfect crystal, at equal volumes, % (unsure by up to 2 points)": 1.1, "rms move of the atoms from their sites, Å": 0.11, "shortest and typical distance from an atom of the first element to the nearest of the second, Å": {"O–O": [2.47, 4.44], "O–Al": [1.75, 1.78], "O–Rh": [2.01, 2.06], "Al–Al": [2.73, 2.94], "Al–Rh": [2.33, 2.52], "Rh–Rh": [2.72, 2.95]}}, "the first cell": {"vectors, Å": [[0.003, -11.88, 6.062], [2.99, -5.942, -12.126], [14.963, 2.969, 3.036]], "atoms, Å": [["O", 11.97, -2.11, 4.51], ["O", 3.64, -11.88, -1.48], ["O", 8.99, -9.64, 7.57], ["O", 4.49, -14.89, -5.03], ["O", 14.25, -8.9, 4.55], ["O", 4.49, -5.93, -6.96], ["Al", 4.5, -10.42, -7.59], ["Al", 4.51, -16.54, -4.42], ["Al", 4.56, -13.21, -4.56], ["Al", 4.56, -13.43, -1.48], ["Al", 4.52, -10.37, -4.63], ["Al", 4.56, -10.32, -1.53], ["Al", 4.5, -10.4, 1.55], ["Al", 4.56, -10.41, 4.52], ["Al", 4.51, -7.56, -7.64], ["Al", 4.49, -7.39, -4.55], ["Al", 4.47, -7.43, -1.52], ["Al", 4.48, -7.44, 1.49], ["Al", 4.55, -7.41, 4.48], ["Al", 4.47, -4.28, -7.6], ["Al", 4.48, -4.47, -4.52], ["Al", 4.49, -4.47, -1.5], ["Al", 4.5, -4.47, 1.51], ["Al", 7.5, -10.39, -7.6], ["Al", 4.5, -13.38, 1.58], ["Al", 4.5, -1.49, -1.49], ["Al", 4.52, -1.48, 1.52], ["Al", 7.53, -16.31, -4.54], ["Al", 7.54, -13.39, -4.55], ["Al", 7.5, -13.35, -1.49], ["Al", 7.5, -10.41, -4.57], ["Al", 7.48, -10.42, -1.53], ["Al", 7.49, -10.4, 1.49], ["Al", 7.49, -10.41, 4.48], ["Al", 7.54, -7.44, -7.58], ["Al", 7.53, -7.45, -4.51], ["Al", 7.47, -7.44, -1.53], ["Al", 7.48, -7.43, 1.47], ["Al", 7.48, -7.39, 4.46], ["Al", 10.5, -13.37, -4.56], ["Al", 7.54, -4.45, -7.56], ["Al", 7.52, -4.44, -4.48], ["Al", 7.47, -4.47, -1.51], ["Al", 7.49, -4.46, 1.5], ["Al", 7.51, -4.45, 4.53], ["Al", 7.49, -13.37, 1.53], ["Al", 7.49, -1.5, -1.52], ["Al", 7.52, -1.48, 1.52], ["Al", 10.49, -7.44, -7.57], ["Al", 7.39, 1.43, 1.51], ["Al", 10.46, -13.34, -1.45], ["Al", 10.48, -10.42, -4.56], ["Al", 10.47, -10.41, -1.53], ["Al", 10.46, -10.39, 1.48], ["Al", 10.49, -10.39, 4.47], ["Al", 10.49, -7.44, -4.54], ["Al", 10.46, -7.44, -1.53], ["Al", 10.46, -7.43, 1.46], ["Al", 10.51, -7.41, 4.45], ["Al", 13.42, -13.38, -4.55], ["Al", 10.48, -4.48, -7.51], ["Al", 10.48, -4.45, -4.51], ["Al", 10.46, -4.46, -1.53], ["Al", 10.45, -4.49, 1.43], ["Al", 10.48, -4.46, 4.52], ["Al", 10.47, -1.48, -4.53], ["Al", 10.47, -1.49, -1.54], ["Al", 10.43, -1.47, 1.47], ["Al", 13.31, -7.38, -7.54], ["Al", 10.59, 1.42, 1.52], ["Al", 13.47, -13.33, -1.44], ["Al", 13.41, -10.44, -4.52], ["Al", 13.44, -10.4, -1.52], ["Al", 13.45, -10.38, 1.47], ["Al", 13.39, -10.47, 4.54], ["Al", 13.44, -7.41, -4.5], ["Al", 13.46, -7.44, -1.53], ["Al", 13.44, -7.43, 1.45], ["Al", 13.38, -7.32, 4.52], ["Al", 13.36, -7.44, 7.58], ["Al", 13.5, -4.48, -7.5], ["Al", 13.45, -4.43, -4.51], ["Al", 13.45, -4.45, -1.52], ["Al", 13.49, -4.5, 1.45], ["Al", 13.45, -4.46, 4.52], ["Al", 16.42, -10.43, -4.56], ["Al", 13.46, -1.47, -4.51], ["Al", 13.46, -1.48, -1.51], ["Al", 13.47, -1.47, 1.49], ["Al", 13.62, -1.44, 4.56], ["Al", 13.43, 1.5, 1.57], ["Al", 16.42, -4.45, -7.56], ["Al", 16.43, -13.37, -1.48], ["Al", 16.4, -10.43, -1.57], ["Al", 16.49, -10.41, 1.49], ["Al", 1.45, -13.38, 1.64], ["Al", 16.47, -7.41, -4.52], ["Al", 16.42, -7.41, -1.6], ["Al", 1.53, -10.37, -1.6], ["Al", 1.45, -10.36, 1.6], ["Al", 1.54, -10.34, 4.64], ["Al", 16.42, -4.44, -4.51], ["Al", 16.41, -4.47, -1.46], ["Al", 1.51, -7.44, -1.52], ["Al", 1.47, -7.44, 1.5], ["Al", 4.49, -13.4, -7.6], ["Al", 16.42, -1.45, -4.51], ["Al", 1.43, -4.41, -4.48], ["Al", 1.49, -4.46, -1.49], ["Al", 1.51, -4.47, 1.52], ["Al", 1.54, -1.49, -1.41], ["Al", 4.5, -7.43, -10.58], ["Rh", 14.95, -2.98, 6.04], ["Rh", 2.99, -5.94, -12.03], ["Rh", 17.67, -11.91, -3.15], ["Rh", 2.91, -14.83, -2.93], ["Rh", 2.99, -11.9, -6.18], ["Rh", 2.94, -11.87, -3.41], ["Rh", 2.89, -11.88, 0.41], ["Rh", 3.01, -11.88, 3.17], ["Rh", 2.99, -8.91, -9.08], ["Rh", 2.99, -8.88, -6.07], ["Rh", 3.0, -8.92, -3.06], ["Rh", 2.98, -8.93, -0.01], ["Rh", 3.0, -8.9, 2.99], ["Rh", 2.89, -5.96, -9.12], ["Rh", 2.67, -5.92, -5.93], ["Rh", 2.99, -5.94, -2.99], ["Rh", 2.99, -5.95, 0.01], ["Rh", 3.0, -5.94, 3.01], ["Rh", 2.97, -2.95, -5.97], ["Rh", 2.99, -2.98, -2.96], ["Rh", 3.0, -2.98, 0.04], ["Rh", 3.05, 0.02, 0.03], ["Rh", 6.28, -14.84, -6.2], ["Rh", 6.09, -14.84, -2.9], ["Rh", 6.03, -11.89, -6.12], ["Rh", 6.07, -11.88, -3.09], ["Rh", 6.05, -11.88, 0.06], ["Rh", 6.01, -11.89, 3.05], ["Rh", 6.01, -8.93, -9.1], ["Rh", 6.01, -8.9, -6.07], ["Rh", 5.99, -8.92, -3.05], ["Rh", 5.98, -8.91, -0.02], ["Rh", 5.99, -8.91, 2.98], ["Rh", 6.1, -8.9, 6.02], ["Rh", 6.11, -5.96, -9.14], ["Rh", 6.31, -5.94, -5.95], ["Rh", 5.98, -5.95, -2.99], ["Rh", 5.98, -5.95, 0.0], ["Rh", 6.0, -5.93, 3.0], ["Rh", 5.99, -2.98, -5.97], ["Rh", 5.98, -2.98, -2.99], ["Rh", 5.99, -2.98, 0.01], ["Rh", 6.0, -2.97, 3.03], ["Rh", 6.02, -0.02, 0.0], ["Rh", 9.04, -14.85, -3.01], ["Rh", 9.0, -11.88, -6.09], ["Rh", 9.01, -11.89, -3.04], ["Rh", 9.0, -11.88, -0.01], ["Rh", 8.99, -11.89, 2.99], ["Rh", 9.0, -8.93, -6.06], ["Rh", 8.97, -8.93, -3.04], ["Rh", 8.96, -8.92, -0.06], ["Rh", 8.95, -8.9, 2.89], ["Rh", 8.98, -8.85, 5.67], ["Rh", 9.04, -5.95, -9.08], ["Rh", 9.08, -5.95, -6.02], ["Rh", 8.99, -5.95, -3.01], ["Rh", 8.97, -5.96, -0.03], ["Rh", 8.98, -5.94, 2.98], ["Rh", 8.97, -2.97, -6.03], ["Rh", 8.97, -2.97, -3.01], ["Rh", 8.96, -3.0, -0.01], ["Rh", 8.99, -3.0, 3.01], ["Rh", 8.99, -0.05, -0.09], ["Rh", 11.98, -14.81, -2.65], ["Rh", 11.96, -11.88, -6.09], ["Rh", 11.94, -11.89, -3.03], ["Rh", 11.96, -11.86, 0.02], ["Rh", 11.96, -11.87, 3.01], ["Rh", 11.97, -8.92, -6.06], ["Rh", 11.94, -8.92, -3.04], ["Rh", 11.94, -8.91, -0.06], ["Rh", 11.91, -8.91, 2.92], ["Rh", 11.89, -8.91, 6.1], ["Rh", 11.98, -5.99, -9.02], ["Rh", 11.99, -5.94, -6.0], ["Rh", 11.96, -5.95, -3.01], ["Rh", 11.96, -5.96, -0.04], ["Rh", 11.96, -5.95, 2.97], ["Rh", 11.93, -5.95, 6.03], ["Rh", 11.96, -2.95, -5.94], ["Rh", 11.94, -2.96, -3.02], ["Rh", 11.96, -2.98, -0.1], ["Rh", 11.97, -3.05, 2.67], ["Rh", 11.96, -0.01, -0.03], ["Rh", 11.98, 0.05, 2.98], ["Rh", 14.92, -14.83, -2.97], ["Rh", 14.85, -11.9, -3.03], ["Rh", 14.92, -11.87, 0.02], ["Rh", 14.95, -11.84, 3.05], ["Rh", 14.93, -8.96, -5.76], ["Rh", 14.92, -8.93, -3.0], ["Rh", 14.96, -8.91, -0.1], ["Rh", 15.04, -8.9, 2.66], ["Rh", 15.03, -8.9, 6.45], ["Rh", 14.96, -5.88, -5.95], ["Rh", 14.94, -5.93, -3.0], ["Rh", 14.95, -5.94, -0.02], ["Rh", 14.96, -5.96, 2.99], ["Rh", 14.94, -5.95, 6.04], ["Rh", 14.93, -2.94, -6.01], ["Rh", 14.86, -2.96, -2.98], ["Rh", 14.95, -2.97, 0.02], ["Rh", 14.95, -2.98, 3.02], ["Rh", 14.94, 0.02, 0.06], ["Rh", 14.97, 0.0, 3.06]]}, "run_times": ["relaxations with the learned potential PET-MAD, and not DFT, 5 runs (55 to 218 atoms): 31 to 64 s each on 4 vCPUs (AMD EPYC).", "PBEsol relaxation, in VASP, 11 runs (212 to 218 atoms): 527 to 7,853 s each on 32 vCPUs (AMD EPYC, Intel Xeon).", "r²SCAN single point with optical matrix elements, in VASP, 6 runs (212 to 218 atoms): 1,160 to 2,869 s each on 32 vCPUs (AMD EPYC, Intel Xeon).", "PBEsol single point with optical matrix elements, in VASP, 6 runs (212 to 218 atoms): 842 to 2,073 s each on 32 vCPUs (AMD EPYC, Intel Xeon).", "LDA single point with optical matrix elements, in VASP, 6 runs (212 to 218 atoms): 1,152 to 2,469 s each on 32 vCPUs (AMD EPYC, Intel Xeon)."]}